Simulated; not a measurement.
{"formula": "RhPt2", "space_group": "I4/mmm", "property": "magnetocrystalline anisotropy and orbital moments", "method": {"name": "r²SCAN with spin–orbit coupling, in the projected form, by second variation, summed by tetrahedra", "program": "dft", "known_error": "On 20 ferromagnetic metals in our tests, given their measured structures and orders, it had the measured easy direction for 16 and the anisotropy constant within a factor of two for 10, but another order can reverse its sign. r²SCAN has no unique form for spins that can tilt. On 60 random magnets with small cells, in the DFT code but with smearing, older PAW data and coarser k-meshes, the spin–orbit part in its multicollinear form, which we trust less, differed from the projected form's by a median of 21%, and had the other sign for 6. In the projected form, second variation came within 10% of self-consistent runs for 56 of the 58 of those that had both."}, "notes": ["With so heavy an element, second variation can be a third off a self-consistent result.", "The anisotropy is for 0 K, and includes the dipolar energy. We haven't tested the orbital moments against measurements.", "The remaining notes are on the crystal's structure and ground state.", "The magnetic orders were compared without spin–orbit coupling, which is strong on Rh, and can change which is lowest.", "r²SCAN can give a metal moments that are too large, or that the real one lacks, and can choose the wrong order."], "structure": {"cell": {"a": 2.752, "c": 11.826}, "sites": [["Rh", "2a", 0, 0, 0], ["Pt", "4e", 0, 0, 0.337]], "relaxed_in": "r²SCAN", "starting_structure": "a calculated one from the Alexandria database"}, "values": {"anisotropy_constant_MJ_per_m3": -4.19, "anisotropy_energy_meV_per_magnetic_atom": -1.2, "easy_plane_at_right_angles_to": "c", "direction_is_clear_of_the_k_point_error": true, "field_that_turns_it_out_of_the_plane_T": 23, "spin_magnetisation_T": 0.45, "orbital_moments_μB": {"spins along c": {"Rh": 0.053, "Pt": 0.078}, "spins along a": {"Rh": 0.042, "Pt": 0.077}}}, "ground_state": {"method": "r²SCAN", "program": "dft", "energy_above_hull_meV_per_atom": 0, "magnetic_order": "ferromagnetic"}, "notes_on_the_results": {"notes": ["Spin–orbit coupling is added to the collinear state by second variation. In r²SCAN the spin moments within atomic spheres are Rh 1.04, Pt 0.39 μB. The magnetic atoms are taken to be those of Rh.", "The spins lie in the plane at right angles to c. Along c they cost 1.17 meV per magnetic atom more, so K = −4.19 MJ/m³, to within about 0.29 from the k-points and how they are summed.", "In meV per magnetic atom, the energy along a less that along c is made of −1.00 from spin–orbit coupling in second variation with smearing, −0.16 from removing the smearing and +0.00 from the dipolar fields between the atoms (without a sample's shape). Half the change in each element's spin–orbit energy is Rh −0.14, Pt −0.41. That splits what two elements cause together equally between them, and would add up to the first part if second order were exact. Here the shares add up to −0.56, which is far from it, so they are at best a rough guide to which element causes the anisotropy.", "Orbital moments are means over a site's atoms, projected on orthogonalised (Löwdin) atomic orbitals, in second variation, and positive where parallel to the atom's spin.", "As a magnet it has no easy axis, and so no magnetic hardness.", "The dipolar part is summed over the spin density of the run without spin–orbit coupling. It leaves out each atom's field on itself, taking an atom to be all the points that lie nearest to it.", "In its projected form, r²SCAN sees the spin density only along the direction that is being tested, so a tilt of the spins away from that direction has no exchange field.", "The moments in this calculation differ from the ground state's by up to 0.13 μB, so it may be in another electronic state, with another anisotropy.", "By the DFT code's own check, second variation's spin–orbit part may be off even in sign, through terms of higher order in the coupling or too coarse a k-mesh.", "The finest k-mesh has 30,375 points. The directions' energies are summed on it by tetrahedra, which have no smearing but converge more slowly with the k-mesh. The density, the spin and orbital moments and the elements' shares have a Gaussian smearing of 0.1 eV. The PAW data and the cutoff, of 627 eV, are the defaults of the DFT code."]}, "run_times": {"this_property": ["r²SCAN single point (3 atoms, 1,125 k-points, spin-polarised): 15 s on 4 vCPUs (Intel Xeon).", "NumPy and SciPy, dipolar sum over the spin density: 2 s on 4 vCPUs (Intel Xeon).", "r²SCAN single point with force-theorem magnetic anisotropy, continued from the converged state, 2 runs (3 atoms, 1,125 k-points, spin-polarised): 1.7 min (9,000-point k-mesh for the non-self-consistent bands) and 3.5 min (30,375-point k-mesh for the non-self-consistent bands) on 4 vCPUs (Intel Xeon).", "Together these used 22 vCPU-minutes."]}}